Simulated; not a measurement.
{"formula": "IrAl", "space_group": "Pm-3m", "property": "relaxed structure and ground state", "method": {"name": "r²SCAN", "program": "dft", "spin_orbit_shift_from": {"band gap": "r²SCAN+SOC", "formation energy": "r²SCAN+SOC"}, "in_general": "The crystal is relaxed with density functional theory in a plane-wave PAW code, using r²SCAN, a meta-GGA functional, with spin. DFT starts from a learned potential's guess (PET-MAD or PET-OMat) where that lies near the starting structure, and from the starting structure too where the guess goes far. A few collinear magnetic orders are tried wherever a moment survives, and the relaxation keeps the starting symmetry unless such an order lowers it. All this is at 0 K, for perfectly ordered crystals, without zero-point energy, spin–orbit coupling, a Hubbard U or long-range dispersion forces."}, "structure": {"cell": {"a": 2.993}, "sites": [["Ir", "1a", 0, 0, 0], ["Al", "1b", 0.5, 0.5, 0.5]], "relaxed_in": "r²SCAN", "starting_structure": "a calculated one from the Open Quantum Materials Database", "before_relaxation": {"space_group": "Pm-3m", "cell": {"a": 2.998}, "sites": [["Ir", "1a", 0, 0, 0], ["Al", "1b", 0.5, 0.5, 0.5]]}}, "values": {"volume_Å3_per_atom": 13.4, "density_g_per_cm3": 13.58, "formation_energy_eV_per_atom": -1.037, "cohesive_energy_eV_per_atom": 6.39, "band_gap_eV": 0.0, "formation_energy_with_spin_orbit_eV_per_atom": -1.009, "band_gap_with_spin_orbit_eV": 0.0, "magnetic_order": "none"}, "notes_on_the_results": {"notes": ["Relaxed IrAl: space group Pm-3m, 2 atoms in the primitive cell, 13.40 Å³ per atom, 13.58 g/cm³", "Neighbours: Ir has 8 Al at 2.59 Å and 6 Ir at 2.99 Å. Al has 8 Ir at 2.59 Å and 6 Al at 2.99 Å.", "Formation energy: −1.037 eV per atom, from fcc Ir (space group Fm-3m) and fcc Al (space group Fm-3m).", "Cohesive energy: 6.39 eV per atom, from free atoms. The elements' own are Ir 7.12, Al 3.59. The calculated values leave out spin–orbit coupling, which lowers the cohesive energy of this crystal by 0.39 eV per atom, to 6.00. That estimate combines the change in its formation energy with those in the elements' own cohesive energies.", "Magnetism: no moments. No lower state came from starting with parallel spins.", "Band gap (r²SCAN): none, so it is a metal. Its electrons could fill whole bands, but these overlap the next by at least 1.97 eV. The density of states at the Fermi level, averaged over about 0.1 eV, is 0.18 per eV per atom.", "In r²SCAN it is a metal with spin–orbit coupling and without it. The coupling hardly changes the density of states at the Fermi level.", "In r²SCAN the coupling raises the formation energy by 0.028 eV per atom, to −1.009."]}, "run_times": {"this_calculation": ["The learned potential PET-MAD, first guess at the structure, which DFT may not use (2 atoms): 12 s on 4 vCPUs (AMD EPYC).", "r²SCAN single point, 4 runs (2 atoms): from 8 s (2,048 k-points, light settings) to 12 s (2,048 k-points, spin-polarised, light settings) on 4 vCPUs (Intel Xeon), summing to 42 s.", "r²SCAN relaxation, 2 runs (2 atoms, 5 steps): 6 s (3,456 k-points) and 24 s (8,788 k-points) on 4 vCPUs (Intel Xeon).", "r²SCAN single point with band energies (2 atoms, 1,458 k-points, bands at 288 k-points): 11 s on 4 vCPUs (Intel Xeon).", "r²SCAN single point with density of states (2 atoms, 5,324 k-points): 17 s on 4 vCPUs (Intel Xeon).", "r²SCAN+SOC single point with density of states (2 atoms, 5,324 k-points): 26 s on 4 vCPUs (Intel Xeon).", "Together these used 9.2 vCPU-minutes."]}}